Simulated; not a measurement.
{"formula": "SiO2", "space_group": "P4_12_12", "property": "phonon spectrum", "method": {"name": "harmonic phonons by finite displacements in r²SCAN", "program": "The DFT code for the forces and phonopy 4.13 for the interpolation, with our own scripts for the force constants and sums", "known_error": "In our tests of r²SCAN on insulators without moments, the highest optical frequency at Γ, without any longitudinal shift, was typically 1.3% from the measured one (91 crystals) and the entropy at 298 K 1.2% (62), with nine in ten within about 6 and 4%, but one soft polar mode was 30% too low."}, "notes": ["The force constants are from frozen waves at 8 distinct wavevectors, on a superlattice that is at least 13 Å across.", "The LO–TO splitting is from Born charges and ε∞ found by perturbation theory with r²SCAN.", "The optical frequencies at Γ are without the shift of the longitudinal modes.", "The sums over the modes are given whether or not the crystal survives to each temperature, and leave out anharmonicity and thermal expansion.", "An instability between the calculated wavevectors could be missed, as could a weak one to a uniform strain.", "The Debye temperature is that of a Debye spectrum with the same mean frequency, and can lie far from the usual one, which rests on the sound waves.", "The dispersion's lines are in the reciprocal axes of the conventional cell, and run from Γ up to the wave that doubles the primitive cell. A point with * is interpolated, which is least sure for the lowest branches, and can make a real mode imaginary. At ζ = 0 the longitudinal modes have their shift for that direction.", "The remaining notes are on the crystal's structure and ground state.", "A real form can lie above another if it is made at high pressure or temperature. DFT can also misrank two forms, as r²SCAN puts rutile above anatase, and hcp Co above bcc.", "The gap in r²SCAN is typically 20 to 30% too narrow, by our tests."], "caution": "The crystal's structure or ground state is in some doubt; see the notes after the results.", "values": {"has_imaginary_modes": false, "highest_frequency_cm-1": 1247, "optical_frequencies_at_gamma_cm-1": [48, 119, 151, 151, 228, 272, 272, 283, 293, 366, 378, 382, 382, 419, 444, 470, 470, 495, 617, 617, 782, 786, 787, 793, 793, 1082, 1085, 1085, 1085, 1089, 1135, 1199, 1199], "highest_longitudinal_frequency_at_gamma_cm-1": 1247, "frequencies_at_zone_boundary_cm-1": {"M": [40, 40, 57, 57, 247, 247, 252, 252, 328, 328, 328, 328, 356, 356, 359, 359, 395, 395, 405, 405, 623, 623, 632, 632, 814, 814, 823, 823, 1083, 1083, 1086, 1086, 1196, 1196, 1200, 1200], "R": [41, 41, 41, 41, 163, 163, 259, 259, 293, 293, 306, 306, 331, 331, 402, 402, 433, 433, 460, 460, 503, 503, 739, 739, 792, 792, 798, 798, 1084, 1084, 1086, 1086, 1189, 1189, 1193, 1193], "X": [74, 74, 144, 144, 166, 166, 215, 215, 240, 240, 329, 329, 347, 347, 396, 396, 431, 431, 460, 460, 531, 531, 711, 711, 787, 787, 818, 818, 1083, 1083, 1086, 1086, 1177, 1177, 1210, 1210], "Z": [88, 88, 94, 94, 158, 158, 160, 160, 224, 224, 334, 334, 349, 349, 383, 383, 442, 442, 465, 465, 550, 550, 726, 726, 783, 783, 808, 808, 1083, 1083, 1086, 1086, 1161, 1161, 1225, 1225], "A": [132, 132, 132, 132, 194, 194, 194, 194, 337, 337, 337, 337, 369, 369, 369, 369, 400, 400, 400, 400, 614, 614, 614, 614, 827, 827, 827, 827, 1084, 1084, 1084, 1084, 1196, 1196, 1196, 1196]}, "dispersion_cm-1": {"(ζ, 0, 0)": {"ζ = 0": [0, 0, 0, 48, 119, 151, 153, 228, 272, 273, 283, 293, 366, 378, 382, 388, 419, 444, 470, 495, 531, 617, 628, 782, 786, 787, 793, 793, 1082, 1085, 1085, 1089, 1135, 1192, 1199, 1247], "ζ = 1/4*": [49, 59, 92, 97, 151, 160, 202, 232, 243, 271, 271, 318, 344, 362, 381, 410, 436, 438, 458, 483, 524, 578, 655, 764, 786, 791, 801, 810, 1082, 1085, 1085, 1088, 1150, 1189, 1199, 1235], "ζ = 1/2": [74, 74, 144, 144, 166, 166, 215, 215, 240, 240, 329, 329, 347, 347, 396, 396, 431, 431, 460, 460, 531, 531, 711, 711, 787, 787, 818, 818, 1083, 1083, 1086, 1086, 1177, 1177, 1210, 1210]}, "(ζ, ζ, 0)": {"ζ = 0": [0, 0, 0, 48, 119, 151, 153, 228, 272, 273, 283, 293, 366, 378, 382, 388, 419, 444, 470, 495, 531, 617, 628, 782, 786, 787, 793, 793, 1082, 1085, 1085, 1089, 1135, 1192, 1199, 1247], "ζ = 1/4": [34, 49, 119, 143, 171, 200, 201, 207, 239, 290, 312, 312, 340, 351, 378, 404, 420, 437, 440, 464, 555, 613, 617, 730, 798, 802, 812, 815, 1082, 1084, 1086, 1087, 1162, 1193, 1195, 1230], "ζ = 1/2": [40, 40, 57, 57, 247, 247, 252, 252, 328, 328, 328, 328, 356, 356, 359, 359, 395, 395, 405, 405, 623, 623, 632, 632, 814, 814, 823, 823, 1083, 1083, 1086, 1086, 1196, 1196, 1200, 1200]}, "(0, 0, ζ)": {"ζ = 0": [0, 0, 0, 48, 119, 151, 151, 228, 272, 272, 283, 303, 366, 378, 382, 382, 419, 444, 470, 470, 539, 617, 617, 782, 786, 793, 793, 809, 1082, 1085, 1085, 1085, 1135, 1199, 1199, 1235], "ζ = 1/4*": [51, 60, 69, 87, 118, 134, 180, 207, 222, 265, 312, 314, 361, 368, 380, 385, 426, 452, 459, 472, 541, 574, 672, 767, 785, 785, 802, 809, 1082, 1084, 1085, 1085, 1143, 1182, 1213, 1232], "ζ = 1/2": [88, 88, 94, 94, 158, 158, 160, 160, 224, 224, 334, 334, 349, 349, 383, 383, 442, 442, 465, 465, 550, 550, 726, 726, 783, 783, 808, 808, 1083, 1083, 1086, 1086, 1161, 1161, 1225, 1225]}}, "density_of_states": {"bin_width_cm-1": 100, "percent_of_modes": [7, 10, 12, 15, 12, 5, 3, 6, 7, 0, 11, 7, 4]}, "mean_frequency_cm-1": 566, "mean_frequency_by_element_cm-1": {"Si": 611, "O": 543}, "debye_temperature_of_the_mean_frequency_K": 1085, "widest_gap_cm-1": 251, "branch_groups": [{"branches": 20, "range_cm-1": [0, 495], "kinetic_energy_percent": {"O": 76, "Si": 24}}, {"branches": 8, "range_cm-1": [503, 830], "kinetic_energy_percent": {"Si": 69, "O": 31}}, {"branches": 4, "range_cm-1": [1081, 1089], "kinetic_energy_percent": {"O": 76, "Si": 24}}, {"branches": 4, "range_cm-1": [1135, 1247], "kinetic_energy_percent": {"O": 80, "Si": 20}}], "zero_point_energy_meV_per_atom": 105.2, "vibrational_free_energy_meV_per_atom": {"50 K": 105, "100 K": 104, "200 K": 97, "298 K": 85, "600 K": 19, "1000 K": -117}, "vibrational_entropy_J_per_K_mol_atoms": {"50 K": 1.3, "100 K": 3.7, "200 K": 9.3, "298 K": 14.4, "600 K": 26.9, "1000 K": 38.1}, "isochoric_heat_capacity_J_per_K_mol_atoms": {"50 K": 2.2, "100 K": 5.3, "200 K": 10.9, "298 K": 14.7, "600 K": 20.7, "1000 K": 23.2}, "isochoric_specific_heat_at_298_K_J_per_g_K": 0.733, "mean_on_site_force_constant_N_per_m": {"Si": 795, "O": 420}, "rms_displacement_along_one_axis_at_298_K_Å": {"Si": 0.087, "O": 0.127}, "rms_displacement_along_one_axis_at_0_K_Å": {"Si": 0.044, "O": 0.063}, "rms_displacement_by_axis_at_298_K_Å": {"Si": {"c": 0.088, "perpendicular to c": 0.087}, "O": {"c": 0.117, "perpendicular to c": 0.131}}}, "measured": ["The measured heat capacity is 14.98 J/(K·mol of atoms), at 298 K (assessed by Robie and Hemingway, U.S. Geological Survey Bulletin 2131, 1995).", "The measured standard entropy is 14.47 J/(K·mol of atoms), at 298 K (assessed by Robie and Hemingway, U.S. Geological Survey Bulletin 2131, 1995).", "The measured highest infrared-active phonon that isn't an LO mode is 1196 cm⁻¹, by infrared spectroscopy, on a powder (quoted by Coh and Vanderbilt, arXiv:0806.3737, 2008).", "A measured heat capacity is at constant pressure, and so tends to lie above one at constant volume. It also includes any share of the spins and of the conduction electrons.", "A measured entropy includes any share of the spins and of the conduction electrons, and what expansion adds, which a value at a fixed volume leaves out.", "A measured frequency includes anharmonicity, which a harmonic one leaves out, and a mode that the measurement doesn't see can lie higher.", "Measured: Debye temperature 475 K (α-cristobalite, calorimetric, low-temperature limit, approximate).", "Measured: heat capacity 44.21 J/(mol K) (α-cristobalite, 298 K).", "Measured: heat capacity 45 J/(mol K), or 15 J/(K·mol of atoms) (low cristobalite, 298 K).", "Measured: heat capacity 10.56 cal/(mol K), or 14.73 J/(K·mol of atoms) (cristobalite (low-temperature form), 298 K).", "Measured: highest zone-centre phonon 1196 cm⁻¹ (powder, infrared spectroscopy).", "Measured: standard entropy 42.7 J/(mol K) (α-cristobalite, 298 K).", "Measured: standard entropy 10.19 cal/(mol K) (α-cristobalite, 298 K).", "Measured: standard entropy 43.26 J/(mol K) (low cristobalite (α), 298 K)."], "structure": {"cell": {"a": 4.984, "c": 6.926}, "sites": [["Si", "4a", 0.1982, 0.1982, 0], ["O", "8b", 0.1081, 0.7616, 0.4309]], "relaxed_in": "r²SCAN", "starting_structure": "a measured one from the Crystallography Open Database"}, "ground_state": {"method": "r²SCAN", "program": "dft", "energy_above_hull_meV_per_atom": 7, "magnetic_order": "none"}, "notes_on_the_results": {"notes": ["The zone's boundary is listed only where a wave doubles the cell. The softest mode there has 76% of its kinetic energy on O and 24% on Si. O moves furthest.", "The remaining notes are on the crystal's structure and ground state.", "The crystal lies 7 meV per atom above another structure of this formula, a measured one (COD 9005017) in space group P3_221."]}, "run_times": {"this_property": ["r²SCAN single point, 44 runs: from 7 s (12 atoms, 64 k-points) to 21 s (24 atoms, 32 k-points) on 4 vCPUs (AMD EPYC), summing to 11 min.", "r²SCAN single point, 20 runs (48 atoms, 16 k-points): 6 to 17 s each on 16 vCPUs (AMD EPYC), summing to 3.9 min.", "r²SCAN DFPT permittivity and Born charges with their ground state (12 atoms, 64 k-points, 64-point k-mesh for the density and further k-points of its own for the field's response): 3 s on 16 vCPUs (AMD EPYC).", "phonopy, phonon spectrum and thermal properties from given force constants (12 atoms): 2 s on 4 vCPUs (AMD EPYC).", "phonopy, phonon density of states from given force constants (12 atoms): 1 s on 4 vCPUs (AMD EPYC).", "phonopy, phonon dispersion from given force constants (12 atoms): 2 s on 4 vCPUs (AMD EPYC).", "Together these used 1.8 vCPU-hours."]}}